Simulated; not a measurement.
{"formula": "TiFeRuSi", "space_group": "F-43m", "property": "point defect", "of": {"defect": "C on Si's site"}, "method": {"name": "r²SCAN supercell at one k-point, searched from several starting structures in PBEsol, corrected for its size, and set against HSE06's band edges", "program": "VASP 6.6.1, with our DFT code for the band edges and the permittivity, and pydefect 0.10.1 for the correction"}, "notes": ["An electron that might trap itself beside it wasn't sought. Only the nearest neighbours are listed, so longer bonds may be left out. HSE06 may make the gap of a non-magnetic compound of Fe far too wide, as it does pyrite's by over 1 eV, so levels may lie nearer one edge or both than is given. The edges' error also passes into the formation energies of charged states, and of those with a shallow or localised carrier.", "The remaining notes are on the crystal's structure and ground state.", "r²SCAN puts the magnetic metals Cr, Fe and Co too low in energy beside many of their compounds, so one that has been made can seem unstable, most of all where that element is among its competing phases.", "In an intermetallic compound, boride, carbide or silicide of a transition metal, the gap in r²SCAN can be too wide as well as too narrow."], "caution": "Some of these results are doubtful; see the notes after them.", "structure": {"cell": {"a": 5.821}, "sites": [["Ti", "4a", 0, 0, 0], ["Fe", "4c", 0.25, 0.25, 0.25], ["Ru", "4d", 0.75, 0.75, 0.75], ["Si", "4b", 0.5, 0.5, 0.5]], "relaxed_in": "r²SCAN", "starting_structure": "a calculated one from the Open Quantum Materials Database"}, "values": {"host_band_gap_eV": 1.37, "stable_charges": [0], "transition_levels": [], "formation_energy_with_fermi_level_at_valence_band_top_eV": {"0": 5.19}, "formation_energy_with_fermi_level_in_mid_gap_eV": 5.19, "growth_for_these_energies": {"favours_the_defect": "most", "chemical_potentials_from_elements_at_0_K_eV": {"C": -0.93, "Si": -1.07}, "in_equilibrium_with": ["the phases into which the crystal would decompose, in its place", "solid Fe₂TiSi from the Materials Project", "solid Ti₆C₅ from Alexandria", "solid TiC from the Materials Project", "solid Fe₁₇Si from our own calculations"]}}, "ground_state": {"method": "r²SCAN", "program": "our DFT code", "energy_above_hull_meV_per_atom": 39, "magnetic_order": "none"}, "notes_on_the_results": {"notes": ["Charges from +2 to −2 were calculated, in a supercell of 64 atoms whose images lie 10.1 Å apart. There, at one mean-value k-point, away from Γ, VASP relaxed 15 defect structures with PBEsol, and then, with r²SCAN, the best at each charge that the defect held. A relaxation stops, often at its first step in the second functional, once it is predicted to gain under 4 meV more in the first or 8 meV in the second, and that gain is counted. One that runs out of steps may have up to 50 meV left. The size correction (after Kumagai and Oba) uses a static permittivity of 52.", "Aligned by the mean electrostatic potential, HSE06's valence-band top lies 0.40 eV below r²SCAN's, and its conduction-band bottom 0.37 eV above r²SCAN's, whose gap is 0.61 eV with the supercell's settings. Unless it is said below, a deep level stays put while those edges move, so its depth changes by that edge's shift.", "The defect is neutral at every Fermi level, with no level in the gap.", "At a charge of 0, it has 2 Fe at 1.98 to 2.01 Å, 2 Ru at 2.11 Å and 5 Ti at 2.24 to 3.01 Å, where Si had 4 Fe at 2.52 Å, 4 Ru at 2.52 Å and 6 Ti at 2.91 Å (of which 1 Ti is now 3.70 Å away, 2 Fe are now 3.13 Å away and 2 Ru are now 3.09 Å away), and lies 0.8 Å off the site.", "These energies put the crystal 39 meV per atom above its competing phases of other formulas, so it is taken as level with them, which narrows the chemical potentials' range or fixes them."], "on_the_method": {"known_error": "This sort of defect wasn't checked systematically, but donors' levels deeper than 0.1 eV were 0.4 eV from measured ones on average, and anion vacancies' 0.6 eV; formation energies were 0.5 eV off for Schottky and Frenkel pairs, nearly all in halides, and a like calculation of neutral oxygen vacancies was 0.8 eV off."}}, "run_times": {"this_property": ["Our DFT code, r²SCAN single point (4 atoms, 6×6×6 k-mesh): 5 s on 4 vCPUs (AMD EPYC).", "Our DFT code, HSE06 single point with band energies (4 atoms, 7×7×7 k-mesh, bands at 2 k-points): 20 s on 16 vCPUs (AMD EPYC).", "Our DFT code, r²SCAN single point with band energies (4 atoms, 7×7×7 k-mesh, bands at 4 k-points): 5 s on 4 vCPUs (AMD EPYC).", "Our DFT code, r²SCAN DFPT Γ-point phonons, permittivity and Born charges with their ground state (4 atoms, 9×9×9 k-mesh, further k-points of its own for the field's response): 31 s on 4 vCPUs (AMD EPYC).", "pydefect, finite-size charge corrections, 13 runs: 2 to 3 s each on 4 vCPUs, summing to 32 s.", "Its runs, timed or not, include those on the perfect crystal, and any on an element, but not those behind its hull of competing phases."]}}